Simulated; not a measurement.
{"formula": "Cs2Gd2Se3S", "space_group": "P3m1", "property": "altermagnetism and spin splitting", "method": {"name": "r²SCAN+rVV10", "program": "dft", "known_error": "Its classing of a given order agreed with a second analysis for all 137 antiferromagnets in our tests, so it is as sure as the calculated order and structure."}, "notes": ["These values belong to the calculated collinear order, which may well not be the real one, and another order would have others.", "The remaining notes are on the crystal's structure and ground state.", "The gap in r²SCAN+rVV10 is typically 20 to 30% too narrow, by our tests.", "r²SCAN+rVV10 can choose the wrong magnetic order, or give one to a crystal that really has none."], "structure": {"cell": {"a": 4.215, "c": 16.47}, "sites": [["Cs", "1a", 0, 0, 0], ["Cs", "1b", "1/3", "2/3", 0.4928], ["Gd", "1c", "2/3", "1/3", 0.239], ["Gd", "1c", "2/3", "1/3", 0.7466], ["Se", "1a", 0, 0, 0.3358], ["Se", "1a", 0, 0, 0.6507], ["Se", "1b", "1/3", "2/3", 0.8429], ["S", "1b", "1/3", "2/3", 0.1527]], "relaxed_in": "r²SCAN+rVV10", "starting_structure": "a calculated one from the Open Quantum Materials Database"}, "values": {"is_altermagnet": false, "largest_spin_moment_within_a_sphere_μB": 6.99}, "ground_state": {"method": "r²SCAN+rVV10", "program": "dft", "energy_above_hull_meV_per_atom": 3, "magnetic_order": "antiferromagnetic"}, "notes_on_the_results": {"notes": ["In the calculated order, spins are opposed in 2/3 of the Gd1–Gd1 pairs at 4.21 Å and in 2/3 of the Gd2–Gd2 pairs at 4.21 Å. An element's sites are numbered as they come in the structure. The real crystal's pattern can be another.", "It isn't an altermagnet, since a translation takes one spin's atoms to the other's, which makes the two spins' bands the same at every k-point. None of the orders that were searched is one."]}}